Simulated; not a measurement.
{"step": "CH2CH* → CH2* + CH*", "face": "Mo(110)", "about": "Part of a network of reactions for the thermal atomic layer deposition of Mo on itself. The slab was cut from the crystal at rev-vdW-DF2's lattice (a = 3.149 Å), and is 6.7 Å thick, with its lowest 50% of atoms held. In rev-vdW-DF2's tests of this slab with Cl, CO and an adatom, a finer k-mesh than the energies' moved an energy of adsorption by up to 0.03 eV (1.5%), a wider cell (where the site was the same) by 0.02 eV (0.8%), and more held layers by 0.02 eV (0.9%), where the percentages are of those energies' mean size. ", "method": "Plane-wave PAW DFT in our DFT code. rev-vdW-DF2 made the structures and vibrations, from starts that learned potentials proposed, and r²SCAN+rVV10, optB88-vdW and RPBE are single points on those structures. optB88-vdW is close kin to rev-vdW-DF2, so their agreement shows little, and RPBE has no dispersion, so it binds large fragments too weakly. A star marks what is adsorbed. Each fragment is alone in its cell on a clean face, where a film that grows is crowded and rough. Energies are electronic, with no zero-point energy unless they say so. The slab is Mo64, with its lowest 32 atoms held, in a cell of 1.12 nm² by 22.5 Å, with a dipole correction. Its k-mesh is 2×2 shifted for structures and 3×3 for energies, which are extrapolated from a Gaussian smearing of 0.2 eV. Each energy had a search for lower electronic states. rev-vdW-DF2's also tested for a magnet, and the other methods have spin only where it found one. Wavenumbers are with the slab held still, so by the reduced mass the stretch of a bond to one of its atoms is too low, by up to about half where that atom is much the lighter. Reactants and products are each at their lowest found, and apart, from runs that aren't among those timed here. Atoms count as bonded within 1.22 times the sum of their covalent radii plus 0.1 Å, and hollows of different stacking aren't told apart.", "search": "The learned potential PET-MAD began 18 scans and 40 guesses with the bonds half made, and refined the lowest, which it also tried at 24 other places. Another learned potential climbed from 32 copies of the lowest tops. A second search began from a low pose of CH2CH* that DFT had relaxed, and DFT also tried pulling that apart. DFT tried 1 of the lowest paths, and a lower one may exist. Moves between sites and conformers are taken to be faster than the step. One calculator jumped between all these structures, which is the likely cause of any warning on its trajectory's energy.", "known_errors": ["Against 15 barriers of small molecules on Ru, Rh, Ir and NiAl, derived from measurements (three are those of functionals that match molecular beams, one of them RPBE), the mean absolute error was 0.41 eV (46% of the mean size) in rev-vdW-DF2, 0.50 (55%) in r²SCAN+rVV10, 0.35 (39%) in optB88-vdW and 0.16 (18%) in RPBE. On average rev-vdW-DF2 put the 7 from the gas 0.56 eV (77%) too low, the 5 splittings on the surface 0.29 eV (31%) too low and the 3 recombinations 0.28 eV (22%) too high. In rev-vdW-DF2, 29 differences between them of over 0.2 eV (0.87 on average) were 58% off, and 86% had the right sign. So rev-vdW-DF2 missed our pass mark (0.2 eV and 25%, with differences under 50% off and 85% right in sign). RPBE met it. Trends between faces are barely tested. No measured case had a halogen, a precursor or a large ligand, or was on Mo or a silicide.", "A random 162 steps were searched again on PET-MAD alone, about three times as hard and from another seed. In rev-vdW-DF2 its top was over 0.1 eV lower (about 14% of a typical barrier) in 24, and that much higher in 11. Only 10 of the lower ones were converged saddles that lead to the products, and those were at most 0.5 eV lower.", "As a test of the program alone, VASP made r²SCAN+rVV10 single points on the same structures for 1099 steps of smaller fragments without spin. Its barriers differed from our DFT code's by a mean 0.004 eV (0.6% of their mean size), and by at most 0.03."], "outcome": "On the lowest proposed path DFT couldn't converge this step's saddle, so the barrier is only an estimate, which may be too high or too low. The top is no stationary point: DFT relaxed it with its reacting coordinates held where PET-MAD's path was highest, and with springs on any other bond within the adsorbate that was about to part. ", "reaction_energy_eV": {"rev-vdW-DF2": -0.38, "r²SCAN+rVV10": -0.52, "optB88-vdW": -0.38, "RPBE": -0.4, "range": "0.14 eV, 33% of their mean size (0.14 eV without RPBE)", "signs": "agree"}, "in_rev-vdW-DF2": {"apart": {"CH2CH*": "C to 3 Mo; C to 2 Mo; H to 1 Mo", "CH2*": "C to 3 Mo; H to 1 Mo", "CH*": "C to 4 Mo"}, "at_the_top": {"bonds_to_the_slab_Å": {"C1–Mo(s)": [2.09, 2.14, 2.37], "C3–Mo(s)": [2.13, 2.31, 2.4], "H5–Mo(s)": [2.08]}, "own_bonds_Å": {"C1–H2": 1.1, "C3–H4": 1.1, "C3–H5": 1.18}, "bader_charge_e": -1.31, "bader_charges_e": {"C1": -0.81, "H2": 0.07, "C3": -0.63, "H4": 0.08, "H5": -0.02}, "work_function_eV": {"clean": 4.84, "with_it": 4.5}, "d_band_centre_of_the_bonded_atoms_when_clean_eV": -0.21, "largest_move_of_a_slab_atom_Å": 0.14, "wavenumbers_cm-1": "463i 186 252 355 447 496 508 636 684 856 916 1310 2100 2997 3006", "structure_Å": "C1 0.00 0.00 1.40; H2 -0.01 0.23 2.47; C3 0.39 -1.94 1.55; H4 0.73 -1.91 2.60; H5 -0.67 -2.44 1.68; Mo(s) -1.23 -1.01 0.05; Mo(s) 1.65 -1.07 0.07; Mo(s) 0.73 1.50 0.05; Mo(s) -0.16 -3.60 0.04"}}, "run_times": ["a search for a fragment's poses with the learned potential PET-MAD (69 atoms): 136 s on 16 vCPUs (AMD EPYC).", "a search for a step's saddles with the learned potential PET-MAD, 2 runs (69 atoms): 410 to 855 s each on 16 vCPUs (AMD EPYC, Intel Xeon).", "rev-vdW-DF2 search for a saddle and its ends in our DFT code, with the learned potential PET-MAD choosing the steps, 3 runs (69 atoms): 1,460 to 8,385 s each on 16 vCPUs (AMD EPYC, Intel Xeon).", "rev-vdW-DF2 relaxation of a slab in our DFT code (64 atoms): 29 s on 16 vCPUs (AMD EPYC).", "rev-vdW-DF2 single point on a slab in our DFT code, with a search for lower electronic states, 3 runs (64 to 69 atoms): 19 to 264 s each on 16 vCPUs (AMD EPYC).", "r²SCAN+rVV10 single point on a slab in our DFT code, with a search for lower electronic states, 2 runs (64 to 69 atoms): 114 to 123 s each on 16 vCPUs (AMD EPYC).", "optB88-vdW single point on a slab in our DFT code, with a search for lower electronic states, 2 runs (64 to 69 atoms): 37 to 41 s each on 16 vCPUs (AMD EPYC).", "RPBE single point on a slab in our DFT code, with a search for lower electronic states, 2 runs (64 to 69 atoms): 32 to 46 s each on 16 vCPUs (AMD EPYC).", "searches for saddles and their ends with a learned potential, and not DFT (69 atoms): 18 s on one shared H100.", "rev-vdW-DF2 force constants of an adsorbate by finite differences in our DFT code (69 atoms): 396 s on 16 vCPUs (AMD EPYC)."]}